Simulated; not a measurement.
{"formula": "Zr4GaC2", "space_group": "Cmcm", "property": "Bader charges", "method": {"name": "r²SCAN, with Bader's analysis of the density", "program": "our DFT code", "known_error": "In our tests on over 100 crystals, our DFT code's and VASP's mean charges of an element differed by 0.01 e in the median, and by about 0.3 e at most, in perchlorates, where our DFT code's match a calculation with all the electrons."}, "notes": ["Sites are numbered by element in the order of the structure's list, and are given only where an element's atoms differ by 0.05 e or more.", "A Bader charge is not an oxidation state: in a salt it's usually smaller, and in an alloy it also counts how the atoms share the space.", "Our own script averages the atoms' charges, and gives any maximum of the density on a bond between two like atoms of a non-metal or metalloid to those atoms.", "Electrons between the atoms, as in an electride, count as an atom's unless the density has a maximum there."], "structure": {"cell": {"a": 3.424, "b": 11.355, "c": 11.876}, "sites": [["Zr", "4a", 0, 0, 0], ["Zr", "4c", 0, 0.4239, 0.25], ["Zr", "8f", 0, 0.2621, 0.6068], ["Ga", "4c", 0, 0.1102, 0.25], ["C", "8f", 0, 0.3637, 0.0601]], "relaxed_in": "r²SCAN", "starting_structure": "a calculated one from the Alexandria database"}, "values": {"mean_charges_e": {"Zr": 1.52, "Ga": -1.72, "C": -2.18}, "charges_of_unlike_sites_e": {"Zr1": 1.77, "Zr2": 1.19, "Zr3": 1.56}, "mean_basin_volumes_Å3": {"Zr": 14.8, "Ga": 25.3, "C": 15.5}}, "ground_state": {"method": "r²SCAN", "program": "our DFT code", "energy_above_hull_meV_per_atom": 30, "magnetic_order": "none"}, "run_times": {"this_property": ["Our DFT code, r²SCAN single point with Bader charges (14 atoms, 450 k-points): 13 s on 16 vCPUs (AMD EPYC)."]}}